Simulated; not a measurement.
{"material": "amorphous SiO₂/largely crystalline HfO₂ with an oxide layer of Pb", "family": "dipole layers between amorphous silica and largely crystalline hafnia", "design": {"dopant": "Pb", "codopant": null, "share": 50}, "added_cations_1e14_per_cm2": {"Pb": 7.26}, "method": "Learned potentials made this structure. NEP89 quenched the two films, and PET-MAD relaxed them, and then, with every mass set to 25 u, melted the middle of the stack at 5000 K, held it at 3200 K for 4.5 ps, cooled it to 1400 K in 9 ps and then to 100 K, and relaxed it. r²SCAN at 500 eV (PAW, Γ point, dipole correction) then relaxed it for up to 12 steps, towards 0.12 eV/Å. Atoms tagged 0 stayed where the potentials put them, and those tagged 2 moved as one body. The undoped stacks' and crystalline oxides' values were calculated beforehand in the DFT code, with the same PAW files. A threshold shift is the vacuum step of a blank, which is the same stack with a layer of HfO₂, less this stack's.", "check_against_measurements": "This method missed its check: for six elements, differences between mean shifts were 0.32 V off, where 0.25 was allowed and predicting no change gives 0.44. That supports a large change's direction, and not its size. The other quantities are unchecked. No measured shift was compared for Pb.", "limits": "There is no silicon channel, gate metal or fixed charge, and the layer was put at the interface by hand. The potentials have no explicit long-range electrostatics. PET-MAD's energies favour large dipoles more than r²SCAN's do, so it probably exaggerates differences between layers. The slab's free faces can set its gap. The melt's height is fixed by an assumed volume for each oxide, which the added thickness mostly repeats.", "note": "This is one small glass. Its step scatters from glass to glass by 0.6 to 1.2 V, depending on the layer, so only the mean of many is a prediction. A state's shares are as the DFT code divides it among the atoms, and another division would give other shares.", "zero_of_the_shifts": "The blank only adds HfO₂ to HfO₂, which should shift nothing, yet its vacuum step lies 0.26 ± 0.05 V from that of the stack with no layer, for an unknown cause. So the zero of these shifts is unsure by about that much, and those from the blank were mostly more negative than the measured ones.", "threshold_shift_of_all_cells_V": {"mean": -0.876, "standard_error": 0.071, "cells": 128, "mean_from_the_stack_with_no_layer": -0.611}, "r2SCAN": {"vacuum_step_hafnia_less_silica_eV": 0.489, "slab_gap_eV": 2.015, "highest_filled_state_shares": {"Si": 0.03, "O": 0.94, "Hf": 0.0, "Pb": 0.03}, "lowest_empty_state_shares": {"Si": 0.07, "O": 0.4, "Hf": 0.0, "Pb": 0.53}, "threshold_shift_V": -1.11, "largest_force_left_eV_per_angstrom": 0.108, "dopants": {"Pb": {"effective_coordination_number": 3.57, "oxygen_bond_angstrom": 2.369, "share_of_its_oxygens_on_Si": 0.58, "share_of_its_oxygens_on_Hf": 0.54}}, "Si_O_Si_bridges": 44, "oxygens_on_one_Si": 9, "O_O_bonds": 0}, "structure_from_the_learned_potentials": {"cell_angstrom": [10.5, 10.5, 30.0], "elements": "Si O O Si Si O O O O Si O O O Si O Si O Si O O O O Si O Si Si Si Si O O Si O O O Si Si Si Si O O O O Si O O O Si O O O O O O O O Si O O O O O O O O O Si O Si O Si O Si O O O Hf O O Hf O Hf Hf Hf O O Hf Hf O Hf O O O Hf O Hf O O O O O Hf Hf O O Hf O Hf O O O O O O Hf Hf O O Hf O O O O O Hf O Hf O O O Hf O Hf O O O Hf Hf O O Hf O O O O Pb Pb O O Pb O Pb Pb O O O O O Pb Pb Pb", "tags": "0111101011101010110111000111001100110100100001010011111111011110001000012122112121212112222112111121222122111121111221221211222222122112121121211111111111111111", "positions_angstrom": [[6.169, 8.598, 8.629], [1.084, 0.888, 13.485], [9.969, 3.232, 9.699], [8.537, 0.367, 11.739], [0.067, 2.123, 13.244], [3.147, 6.063, 6.87], [0.943, 7.156, 12.32], [7.966, 6.501, 6.127], [5.164, 8.204, 9.846], [7.904, 5.856, 11.872], [10.467, 2.975, 14.642], [3.481, 0.656, 8.29], [0.594, 3.148, 12.077], [1.668, 5.991, 7.56], [8.032, 6.469, 13.346], [1.436, 3.488, 6.261], [3.496, 10.327, 14.172], [2.71, 1.114, 13.572], [7.749, 8.847, 8.821], [1.234, 5.243, 14.157], [5.004, 1.297, 10.266], [4.598, 8.074, 12.4], [9.06, 3.06, 6.607], [9.16, 4.525, 7.251], [2.323, 1.757, 8.478], [10.312, 4.098, 11.026], [4.902, 5.057, 11.901], [1.127, 6.97, 10.695], [2.502, 4.258, 5.248], [5.231, 5.897, 5.47], [8.853, 7.817, 9.599], [8.114, 7.066, 10.795], [0.892, 1.212, 8.999], [1.892, 6.64, 9.04], [4.112, 7.643, 10.925], [0.663, 4.292, 15.345], [6.396, 6.218, 6.614], [4.356, 7.198, 13.787], [6.425, 4.864, 7.551], [9.197, 1.808, 7.64], [4.038, 6.019, 10.89], [5.918, 7.503, 7.47], [6.14, 3.351, 6.974], [2.119, 2.193, 6.925], [5.834, 2.175, 8.044], [2.9, 2.715, 9.661], [3.899, 4.96, 5.898], [2.544, 8.158, 10.677], [10.445, 3.09, 5.666], [4.702, 3.563, 6.225], [2.795, 7.332, 14.192], [3.115, 1.306, 11.986], [0.662, 5.401, 10.622], [9.32, 9.468, 11.977], [5.33, 7.84, 14.874], [3.861, 2.244, 10.939], [4.445, 3.546, 11.666], [9.007, 0.823, 10.158], [7.493, 2.953, 6.092], [6.461, 5.2, 11.555], [8.937, 4.632, 11.677], [10.482, 8.11, 10.021], [3.02, 2.414, 14.442], [9.209, 6.753, 8.458], [0.376, 6.528, 6.64], [5.028, 0.92, 8.708], [6.993, 0.214, 12.088], [9.854, 1.72, 9.123], [5.696, 10.062, 8.208], [9.309, 6.097, 7.01], [1.32, 4.409, 7.621], [1.28, 6.84, 13.877], [7.32, 10.213, 22.934], [9.932, 5.059, 16.085], [2.066, 2.477, 24.7], [5.57, 3.849, 23.225], [10.345, 0.888, 19.531], [1.829, 8.983, 21.134], [3.822, 6.432, 24.327], [2.405, 1.334, 20.358], [2.069, 3.847, 23.227], [10.037, 7.169, 16.797], [9.069, 9.099, 23.227], [5.319, 10.323, 16.799], [5.572, 5.287, 24.751], [9.022, 9.698, 19.095], [0.402, 7.545, 20.623], [7.318, 7.687, 22.743], [0.322, 6.434, 24.327], [0.317, 7.686, 22.743], [9.069, 7.728, 24.7], [5.402, 0.389, 20.799], [2.017, 10.121, 19.336], [5.571, 0.037, 24.75], [1.738, 5.298, 18.268], [5.193, 3.871, 20.939], [7.742, 0.621, 18.488], [9.106, 6.295, 20.937], [2.066, 7.727, 24.702], [7.926, 3.447, 18.439], [2.069, 9.098, 23.229], [7.321, 6.434, 24.326], [3.814, 7.686, 22.744], [0.485, 8.778, 19.027], [0.32, 1.184, 24.325], [0.319, 10.212, 22.937], [9.064, 4.78, 19.55], [2.034, 0.473, 17.44], [5.88, 4.801, 16.892], [9.193, 8.902, 17.286], [0.316, 2.436, 22.741], [10.243, 6.22, 18.668], [1.718, 3.981, 16.556], [5.974, 4.036, 18.659], [7.279, 7.246, 20.658], [9.069, 0.037, 24.751], [3.813, 2.436, 22.741], [5.772, 10.46, 18.749], [0.321, 4.963, 22.938], [2.07, 0.036, 24.751], [2.201, 3.799, 21.158], [5.567, 2.479, 24.696], [1.989, 6.31, 20.155], [3.8, 5.544, 20.777], [2.072, 5.286, 24.752], [3.82, 1.185, 24.325], [9.067, 2.479, 24.696], [3.82, 4.962, 22.937], [5.567, 7.728, 24.699], [9.07, 3.85, 23.225], [5.177, 2.112, 18.848], [7.32, 1.185, 24.323], [3.819, 10.212, 22.937], [9.09, 8.829, 20.979], [5.332, 6.761, 20.824], [5.569, 9.1, 23.226], [4.3, 1.948, 20.735], [7.315, 2.438, 22.74], [7.037, 8.743, 19.314], [0.621, 2.523, 20.604], [9.071, 5.287, 24.751], [9.359, 3.541, 21.077], [7.32, 4.964, 22.935], [3.867, 9.549, 18.946], [6.037, 7.158, 17.11], [8.695, 8.621, 13.903], [1.598, 6.765, 17.035], [9.143, 1.54, 12.773], [3.245, 9.235, 16.47], [4.663, 5.624, 13.409], [9.349, 1.949, 17.534], [3.345, 2.279, 16.621], [8.038, 6.716, 16.312], [3.772, 4.896, 18.849], [7.158, 5.653, 19.358], [0.179, 7.621, 14.8], [0.391, 3.731, 18.976], [7.748, 4.841, 15.2], [5.768, 10.283, 14.195], [1.738, 9.014, 8.684]]}, "structure_after_r2SCAN": {"cell_angstrom": [10.5, 10.5, 30.0], "elements": "Si O O Si Si O O O O Si O O O Si O Si O Si O O O O Si O Si Si Si Si O O Si O O O Si Si Si Si O O O O Si O O O Si O O O O O O O O Si O O O O O O O O O Si O Si O Si O Si O O O Hf O O Hf O Hf Hf Hf O O Hf Hf O Hf O O O Hf O Hf O O O O O Hf Hf O O Hf O Hf O O O O O O Hf Hf O O Hf O O O O O Hf O Hf O O O Hf O Hf O O O Hf Hf O O Hf O O O O Pb Pb O O Pb O Pb Pb O O O O O Pb Pb Pb", "tags": "0111101011101010110111000111001100110100100001010011111111011110001000012122112121212112222112111121222122111121111221221211222222122112121121211111111111111111", "positions_angstrom": [[6.169, 8.598, 8.629], [1.034, 0.979, 13.471], [9.961, 3.243, 9.652], [8.504, 0.346, 11.666], [-0.001, 2.183, 13.18], [3.147, 6.063, 6.87], [0.998, 7.257, 12.222], [7.966, 6.501, 6.127], [5.17, 8.191, 9.828], [7.813, 5.834, 11.805], [10.338, 3.078, 14.544], [3.481, 0.656, 8.29], [0.544, 3.2, 12.016], [1.668, 5.991, 7.56], [7.9, 6.437, 13.283], [1.436, 3.488, 6.261], [3.383, 10.359, 14.1], [2.658, 1.171, 13.491], [7.749, 8.847, 8.821], [1.063, 5.356, 14.037], [4.986, 1.338, 10.256], [4.469, 8.159, 12.339], [9.06, 3.06, 6.607], [9.16, 4.525, 7.251], [2.323, 1.757, 8.478], [10.235, 4.138, 10.978], [4.805, 5.133, 11.854], [1.095, 7.017, 10.615], [2.502, 4.258, 5.248], [5.231, 5.897, 5.47], [8.854, 7.84, 9.597], [8.114, 7.049, 10.762], [0.892, 1.212, 8.999], [1.892, 6.64, 9.04], [4.039, 7.711, 10.865], [0.466, 4.435, 15.23], [6.396, 6.218, 6.614], [4.255, 7.307, 13.728], [6.425, 4.864, 7.551], [9.197, 1.808, 7.64], [3.912, 6.086, 10.86], [5.918, 7.503, 7.47], [6.14, 3.351, 6.974], [2.119, 2.193, 6.925], [5.834, 2.175, 8.044], [2.904, 2.76, 9.606], [3.899, 4.96, 5.898], [2.516, 8.278, 10.538], [10.445, 3.09, 5.666], [4.702, 3.563, 6.225], [2.702, 7.389, 14.188], [3.028, 1.337, 11.894], [0.521, 5.478, 10.572], [9.284, 9.43, 11.855], [5.24, 7.999, 14.778], [3.832, 2.289, 10.91], [4.369, 3.607, 11.642], [8.994, 0.806, 10.101], [7.493, 2.953, 6.092], [6.347, 5.262, 11.431], [8.82, 4.589, 11.612], [10.483, 8.165, 9.936], [3.058, 2.477, 14.309], [9.209, 6.753, 8.458], [0.376, 6.528, 6.64], [5.028, 0.92, 8.708], [6.979, 0.168, 12.016], [9.854, 1.72, 9.123], [5.696, 10.062, 8.208], [9.309, 6.097, 7.01], [1.32, 4.409, 7.621], [1.176, 6.956, 13.804], [7.002, 10.412, 22.728], [9.732, 5.207, 15.943], [1.749, 2.677, 24.494], [5.253, 4.048, 23.018], [10.012, 1.093, 19.323], [1.509, 9.191, 20.924], [3.504, 6.632, 24.121], [2.072, 1.546, 20.089], [1.752, 4.047, 23.021], [9.799, 7.351, 16.641], [8.752, 9.299, 23.021], [5.011, 10.557, 16.66], [5.255, 5.487, 24.545], [8.709, 9.908, 18.869], [0.089, 7.745, 20.419], [7.001, 7.887, 22.537], [0.004, 6.634, 24.121], [-0.0, 7.886, 22.537], [8.752, 7.928, 24.494], [5.044, 0.684, 20.62], [1.715, 10.3, 19.14], [5.254, 0.237, 24.544], [1.483, 5.463, 18.132], [4.881, 4.12, 20.753], [7.434, 0.837, 18.266], [8.813, 6.492, 20.752], [1.75, 7.927, 24.496], [7.627, 3.683, 18.215], [1.752, 9.298, 23.022], [7.004, 6.633, 24.12], [3.497, 7.886, 22.538], [0.169, 8.968, 18.806], [0.003, 1.384, 24.119], [0.002, 10.411, 22.731], [8.762, 4.991, 19.358], [1.698, 0.544, 17.199], [5.573, 5.012, 16.722], [8.877, 9.078, 17.062], [-0.001, 2.635, 22.535], [9.975, 6.42, 18.503], [1.524, 4.142, 16.433], [5.67, 4.271, 18.494], [7.008, 7.475, 20.477], [8.752, 0.237, 24.544], [3.496, 2.635, 22.535], [5.476, 10.706, 18.628], [0.004, 5.163, 22.732], [1.753, 0.236, 24.545], [1.897, 3.969, 20.938], [5.25, 2.678, 24.49], [1.693, 6.518, 20.014], [3.524, 5.832, 20.629], [1.755, 5.485, 24.546], [3.503, 1.384, 24.119], [8.75, 2.678, 24.49], [3.503, 5.162, 22.731], [5.25, 7.928, 24.493], [8.753, 4.049, 23.019], [4.873, 2.353, 18.651], [7.003, 1.385, 24.117], [3.502, 10.411, 22.731], [8.783, 9.03, 20.761], [5.064, 7.026, 20.659], [5.252, 9.299, 23.02], [3.928, 2.236, 20.518], [6.998, 2.638, 22.534], [6.728, 8.998, 19.152], [0.296, 2.716, 20.407], [8.754, 5.487, 24.544], [9.031, 3.74, 20.868], [7.004, 5.164, 22.729], [3.576, 9.75, 18.771], [5.818, 7.334, 17.001], [8.44, 8.649, 13.738], [1.36, 6.929, 16.905], [9.119, 1.527, 12.686], [2.946, 9.312, 16.356], [4.606, 5.734, 13.356], [9.071, 2.175, 17.339], [3.079, 2.36, 16.527], [7.82, 6.814, 16.22], [3.514, 5.15, 18.7], [6.857, 5.879, 19.184], [0.026, 7.75, 14.651], [0.075, 3.918, 18.78], [7.502, 4.915, 15.16], [5.612, 10.461, 14.364], [1.696, 9.073, 8.59]]}, "run_times": ["melt and quench of 2 cells with the learned potential PET-MAD, 64 runs (160 atoms): 1,930 to 5,071 s each on 4 vCPUs (AMD EPYC, Intel Xeon).", "r²SCAN relaxation, 128 runs (160 atoms): 90 to 915 s each on 16 vCPUs (AMD EPYC, Intel Xeon).", "HSE06 single point, 4 runs (160 atoms): 415 to 471 s each on 16 vCPUs (AMD EPYC)."]}